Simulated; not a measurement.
{"formula": "Zr2Pt3Al5", "space_group": "Cmc2_1", "property": "plasma frequency and Fermi velocity", "method": {"name": "r²SCAN", "program": "The DFT code and BoltzTraP2 26.3.1", "known_error": "In our tests on 28 metals, its plasma frequencies missed the measured ones by 13% in the median and were mostly too high, most of all in the magnets Fe and FeSn, at 1.7 and 2.6 times the measured."}, "notes": ["BoltzTraP2 interpolated the bands from 744 irreducible k-points. The sums over the Fermi surface are at 300 K, without spin–orbit coupling. The plasma frequency is Drude's, unscreened. All electrons are taken to have one mean free path λ, which isn't calculated. Correlations that make electrons heavier are left out."], "structure": {"cell": {"a": 4.176, "b": 24.406, "c": 6.636}, "sites": [["Zr", "4a", 0, 0.0205, 0], ["Zr", "4a", 0, 0.3272, 0.0224], ["Pt", "4a", 0, 0.1068, 0.7453], ["Pt", "4a", 0, 0.2747, 0.5434], ["Pt", "4a", 0, 0.4508, 0.7735], ["Al", "4a", 0, 0.1, 0.361], ["Al", "4a", 0, 0.2069, 0.8325], ["Al", "4a", 0, 0.2115, 0.2462], ["Al", "4a", 0, 0.3771, 0.4974], ["Al", "4a", 0, 0.4477, 0.1611]], "relaxed_in": "r²SCAN", "starting_structure": "a calculated one from the Alexandria database"}, "values": {"plasma_frequency_eV": 3.2, "rms_fermi_velocity_1e5_m_per_s": 4.21, "resistivity_times_mean_free_path_1e-16_ohm_m2": 21.5, "lowest_plasma_frequency_eV": 1.54, "highest_plasma_frequency_eV": 4.91, "resistivity_times_mean_free_path_along_best_axis_1e-16_ohm_m2": 9.66, "resistivity_times_mean_free_path_along_worst_axis_1e-16_ohm_m2": 73.4}, "ground_state": {"method": "r²SCAN", "program": "dft", "energy_above_hull_meV_per_atom": 14, "magnetic_order": "none"}, "notes_on_the_results": {"notes": ["The plasma frequency is 4.91 eV along a, 2.04 along c and 1.54 along b, with a root mean square of 3.20. On their own k-mesh, these sums have 0.37 states per eV and atom at the Fermi level.", "The resistivity times λ is 9.66 × 10⁻¹⁶ Ω m² along a, 45.1 along c and 73.4 along b, with a harmonic mean of 21.5."]}, "run_times": {"this_property": ["r²SCAN single point with band energies, 7 runs (20 atoms, 144 k-points): from 23 s (bands at 62 k-points) to 87 s (bands at 744 k-points) on 16 vCPUs (AMD EPYC), summing to 6.8 min.", "BoltzTraP2, band interpolation and Boltzmann transport, 4 runs (20 atoms, 10 bands): from 2 s (62 irreducible k-points) to 7 s (744 irreducible k-points) on 4 vCPUs (AMD EPYC), summing to 14 s.", "Together these used 1.8 vCPU-hours."]}}